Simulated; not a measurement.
{"material": "amorphous Si₈₂Mg₁₈ oxynitride with 15% N", "nominal_atomic_percent": {"Mg": 6.68, "N": 9.43, "O": 53.44, "Si": 30.45}, "how_its_cells_were_made": "The learned potential PET-MAD-S 1.6 cooled 6 melts of about 102 atoms (starting temperature 3900 to 4400 K) at 87 to 97 K/ps, with its pressure corrected to DFT's, to 45% of their starting temperature, and then to 300 K in a few ps. VASP, in r²SCAN+rVV10 without spin, then relaxed each glass's atoms and volume at 0 K. Springs kept the hot anions from pairing. So fast a quench leaves more disorder than a real glass has, and the composition may really crystallise or unmix.", "cell": "Number 4 of 6. One cell's values scatter about the glass's.", "atoms_in_the_cell": {"Mg": 7, "N": 10, "O": 56, "Si": 32}, "structure": {"method": "A learned potential's quench, last relaxed in r²SCAN+rVV10 by our DFT code.", "cubic_cell_side_angstrom": 11.361, "positions_angstrom": {"Mg": [[3.07, 3.68, 0.57], [1.46, 3.47, 3.82], [7.59, 4.03, 2.83], [3.48, 7.3, 3.01], [6.62, 0.31, 10.38], [7.94, 5.03, 6.29], [6.17, 3.14, 0.05]], "N": [[11.01, 0.83, 0.32], [10.54, 8.01, 2.93], [4.88, 7.01, 1.6], [10.99, 5.05, 3.33], [8.89, 3.13, 4.1], [4.7, 2.34, 1.38], [8.26, 0.26, 0.16], [3.59, 4.96, 7.15], [9.42, 0.95, 2.63], [5.01, 11.22, 0.22]], "O": [[6.63, 0.57, 2.33], [2.15, 8.64, 6.33], [11.15, 1.72, 4.63], [7.64, 2.71, 1.34], [10.18, 4.63, 5.92], [1.57, 6.71, 2.64], [9.54, 6.43, 7.41], [1.02, 0.89, 9.3], [1.74, 3.35, 8.21], [0.76, 10.7, 5.39], [6.91, 10.57, 5.99], [10.08, 10.79, 9.65], [9.63, 4.7, 0.97], [8.93, 0.68, 5.39], [0.82, 5.65, 7.47], [7.24, 7.19, 8.64], [4.59, 0.52, 5.58], [2.32, 1.38, 4.48], [4.16, 0.22, 2.95], [3.38, 10.21, 9.61], [3.43, 8.96, 0.47], [7.2, 5.44, 0.82], [0.89, 4.93, 0.86], [2.98, 3.99, 2.58], [4.85, 7.32, 7.61], [7.87, 3.76, 7.73], [5.64, 4.58, 2.69], [2.98, 8.96, 3.78], [2.69, 6.56, 0.11], [2.21, 11.28, 0.26], [0.1, 2.8, 2.06], [9.08, 10.23, 7.31], [5.52, 2.78, 7.51], [8.95, 5.87, 10.05], [3.85, 6.98, 5.13], [0.18, 7.48, 0.44], [5.02, 7.41, 10.23], [5.85, 5.29, 6.32], [7.64, 1.05, 7.71], [4.68, 9.3, 5.83], [8.33, 5.54, 4.33], [0.04, 6.85, 5.25], [2.46, 11.01, 7.28], [1.96, 2.45, 10.79], [9.59, 8.34, 9.12], [0.19, 9.58, 7.78], [0.7, 0.28, 2.78], [6.67, 2.21, 9.77], [4.82, 4.65, 0.18], [4.61, 2.6, 4.14], [10.15, 9.68, 0.7], [5.11, 10.94, 7.89], [5.6, 5.13, 8.92], [1.63, 4.03, 5.57], [8.96, 7.36, 0.82], [3.51, 1.45, 8.84]], "Si": [[3.6, 11.23, 8.41], [2.08, 2.13, 9.13], [5.14, 4.32, 7.56], [1.14, 0.9, 10.95], [3.58, 10.46, 11.21], [10.09, 9.74, 8.46], [9.77, 11.01, 11.23], [11.0, 4.35, 1.76], [1.33, 6.52, 0.98], [8.7, 5.88, 0.31], [10.95, 1.17, 1.96], [10.9, 5.95, 6.53], [8.17, 11.36, 6.61], [10.3, 8.2, 1.33], [9.51, 1.62, 4.23], [1.34, 9.98, 6.73], [5.35, 10.66, 6.29], [0.03, 6.81, 3.58], [5.12, 0.71, 1.68], [8.0, 1.12, 1.6], [5.59, 5.56, 1.29], [5.68, 6.78, 8.91], [1.94, 4.49, 7.03], [4.48, 3.36, 2.71], [4.46, 6.26, 6.44], [4.07, 7.5, 0.21], [3.94, 1.12, 4.26], [7.04, 2.5, 8.21], [3.35, 8.62, 5.24], [0.91, 0.56, 4.36], [8.85, 6.94, 8.83], [9.63, 4.58, 4.37]]}}, "density": {"method": "The volume that VASP's r²SCAN+rVV10 gave after the learned potential's quench.", "known_error": "It was 4% from the measured density (root mean square) in 45 oxide glasses and dense films.", "g_per_cm3": 2.38}, "thermal_conductivity": {"method": "Calculated by the harmonic theory of Allen and Feldman, in r²SCAN+rVV10 without spin, by our plane-wave PAW DFT code. That relaxed the cell's atoms again at its volume, to 0.003 eV/Å, and found its force constants by perturbation theory, at 500 eV and Γ. They were interpolated to 4×4×4 wavevectors, with the long-ranged forces of the Born charges. A mode's diffusivity sums its couplings to the others by the heat flux, and we gave that sum's delta function a Gaussian's standard deviation of 1.4 meV, which is four spacings of the lower half of the modes. The modes have Bose–Einstein statistics, and the structure is frozen at every temperature. Anharmonicity, the long free paths of sound waves, any electrons' heat and a film's interfaces are left out.", "known_error": "It usually reads low, and it failed its check on films. For about 55 bulk oxide glasses at room temperature, it gave a median 0.8 of the measured value, and 0.65 to 1.1 for eight in ten. About a quarter of those were measured as diffusivities, which we multiplied by our own heat capacities. For 19 oxide and nitride films the median was 0.8 too, but that range was 0.5 to 1.6, and it predicted the changes between one laboratory's films no better than assuming none. In–Zn and In–Ga–Zn oxides read 0.45 to 0.75, and no oxide of Hf or Zr could be checked. Other temperatures are nearly unchecked, and the cold values can be much lower still, as Si₃N₄'s was at 100 K.", "at_300_k_w_per_m_k": 0.979, "along_x_y_and_z_at_300_k_w_per_m_k": [1.13, 0.871, 0.936], "by_temperature_w_per_m_k": {"100 K": 0.474, "150 K": 0.67, "200 K": 0.807, "250 K": 0.906, "300 K": 0.979, "400 K": 1.08, "500 K": 1.14, "600 K": 1.18}}, "dielectric_response": {"method": "Perturbation theory in r²SCAN+rVV10 by our DFT code, on a shifted 2×2×2 mesh, with the ions' part from the harmonic modes at Γ. One soft mode can dominate that part in a cell.", "known_error": "These weren't themselves checked against measurements. In 356 oxide cells both constants were a median 2% above those of a method in VASP, whose static constant erred by about 25% against measured oxides. That one was 1.6 to 1.8 times too high for five of nine films with much La or Zr, and only 0.4 to 0.6 of the four highest measured constants, those of Nb₂O₅, SrTa₂O₆, LaLuO₃ and a bismuth borate.", "electronic_dielectric_constant": 2.42, "static_dielectric_constant": 5.15, "mean_born_charges_e": {"Mg": 1.98, "N": -1.95, "O": -1.68, "Si": 3.12}}, "run_times": ["r²SCAN+rVV10 relaxation, perturbation theory with a field and Allen–Feldman sums in our DFT code (105 atoms): 446 s on 16 vCPUs (AMD EPYC)."]}